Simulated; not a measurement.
{"formula": "HfFe3B2", "space_group": "P6/mmm", "property": "relaxed structure and formation energy", "method": {"name": "r²SCAN", "program": "dft", "known_error": "On magnetic metals in our tests, it missed measured formation enthalpies by 0.08 eV per atom and volumes by 2% on average. Its competing phases and elements may have used any of our builds. Put on one zero, their energies agreed within 0.13 meV per atom in nine of ten, but about one magnetic run in fifty ended in another state."}, "notes": ["A learned potential took the relaxation's first steps, and DFT finished it. No distortion of lower symmetry was looked for, except any that an order of spins or orbitals brings, so the crystal may be unstable against one.", "The values with spin–orbit coupling rest on a further run, with no atom moved and the spins started along c. All the others leave it out.", "The hull is built from a list of measured and predicted phases of these elements, in the same method. Most of those were relaxed by a learned potential and then loosely by DFT, which in a few left the potential's cell as it was.", "In our tests the cohesive energies of 22 transition metals missed by 0.4 eV per atom on average, and a compound carries its elements' errors in proportion.", "The states at the Fermi level are averaged over about 0.1 eV.", "The formation energy is relative to hcp Hf, ferromagnetic bcc Fe and α-rhombohedral B.", "Our list of phases has no other structure of this formula, so none was compared.", "r²SCAN puts the magnetic metals Cr, Fe and Co too low in energy beside many of their compounds, so one that has been made can seem unstable, most of all where that element is among its competing phases. In our tests, the formation energies of CoSb, Co₂P, Zr₂Co, HfCo₂, FeGe, FeSi and Cr₃Si lay about 0.1 to 0.2 eV per atom above measured ones, but those of Pt's alloys with Cr or Fe (CrPt₃, FePt, FePt₃ and Fe₃Pt) lay about as far below.", "r²SCAN can give a metal moments that are too large, or that the real one lacks, and can choose the wrong order."], "caution": "Some of these results are doubtful; see the notes after them.", "values": {"formation_energy_eV_per_atom": -0.317, "energy_above_hull_meV_per_atom": 218, "cohesive_energy_eV_per_atom": 5.77, "band_gap_eV": 0.0, "states_at_fermi_level_per_eV_per_atom": 0.46, "unenhanced_sommerfeld_coefficient_mJ_per_K2_per_mol_of_atoms": 1.08, "density_g_per_cm3": 9.66, "volume_Å3_per_atom": 10.53, "magnetic_order": "ferromagnetic", "kind_of_order_is_decided_in_this_method": false, "net_moment_μB_per_formula_unit": 4.28, "formation_energy_with_spin_orbit_eV_per_atom": -0.318, "band_gap_with_spin_orbit_eV": 0.0, "states_at_fermi_level_with_spin_orbit_per_eV_per_atom": 0.46, "dimensions_of_bonding": 3, "is_polar": false, "nearest_neighbours_Å": {"Fe–B": 2.12, "Hf–B": 2.74}, "neighbours": {"Hf": "6 B at 2.74 Å, 12 Fe at 2.87 Å and 2 Hf at 3.24 Å", "Fe": "4 B at 2.12 Å, 4 Fe at 2.37 Å and 4 Hf at 2.87 Å", "B": "6 Fe at 2.12 Å and 3 Hf at 2.74 Å [BFe₆Hf₃ tricapped trigonal prism]"}, "lowest_mixture_of_other_formulas": [{"formula": "HfB2", "space_group": "P6/mmm", "share_of_atoms": 0.5, "formation_energy_eV_per_atom": -1.07, "structure_is_from": "the Materials Project"}, {"formula": "Fe", "share_of_atoms": 0.5}], "energy_above_that_mixture_meV_per_atom": 218}, "structure": {"cell": {"a": 4.747, "c": 3.239}, "sites": [["Hf", "1a", 0, 0, 0], ["Fe", "3g", 0.5, 0, 0.5], ["B", "2c", "1/3", "2/3", 0]], "relaxed_in": "r²SCAN", "before_relaxation": {"source": "a calculated one, made by putting other elements into a structure from the Materials Project or the Crystallography Open Database and relaxing it with the learned potential PET-OMat", "space_group": "P6/mmm", "cell": {"a": 4.878, "c": 3.03}, "sites": [["Hf", "1a", 0, 0, 0], ["Fe", "3g", 0.5, 0, 0.5], ["B", "2c", "1/3", "2/3", 0]]}}, "notes_on_the_results": {"notes": ["The magnetic order is undecided, since the lowest states are too close to rank with confidence."]}, "run_times": {"relaxation_and_ground_state": ["The learned potential PET-OMat, first guess at the structure, which DFT may not use (6 atoms): 10 s on 4 vCPUs (AMD EPYC).", "r²SCAN single point, 20 runs: from 6 s (6 atoms, 200 k-points, spin-polarised) to 71 s (12 atoms, 384 k-points, spin-polarised, light settings) on 4 vCPUs, summing to 7.4 min.", "r²SCAN single point, 3 runs (spin-polarised): from 7 s (6 atoms, 1,815 k-points) to 17 s (12 atoms, 384 k-points, light settings) on 16 vCPUs, summing to 37 s.", "r²SCAN relaxation, 6 runs (spin-polarised): from 15 s (6 atoms, 768 k-points, 6 steps) to 80 s (12 atoms, 384 k-points, 8 steps) on 4 vCPUs (Intel Xeon), summing to 4.2 min.", "r²SCAN relaxation, 2 runs (12 atoms, spin-polarised): 12 s (800 k-points, 6 steps) and 32 s (288 k-points, 8 steps) on 16 vCPUs (AMD EPYC).", "r²SCAN relaxation (12 atoms, 968 k-points, spin-polarised, 6 steps): 4 s on one H100 GPU.", "r²SCAN single point, 3 runs (spin-polarised, light settings): from 11 s (6 atoms, 768 k-points) to 2.1 min (12 atoms, 512 k-points) on 4 vCPUs, summing to 3.6 min.", "r²SCAN single point (12 atoms, 512 k-points, spin-polarised, light settings): 39 s on 16 vCPUs (AMD EPYC).", "r²SCAN single point, with its SCF unconverged (12 atoms, 512 k-points, spin-polarised, light settings): 6.2 min on 4 vCPUs (Intel Xeon Platinum 8488C).", "r²SCAN single point with band energies (6 atoms, 1,815 k-points, bands at 272 k-points, spin-polarised): 20 s on 4 vCPUs (Intel Xeon 6975P-C).", "r²SCAN single point with density of states (6 atoms, 324 k-points, 2,592-point k-mesh for the density of states, spin-polarised): 13 s on 4 vCPUs (Intel Xeon 6975P-C).", "r²SCAN+SOC single point with density of states (6 atoms, 324 k-points, 2,592-point k-mesh for the density of states): 59 s on 4 vCPUs (AMD EPYC 9R45).", "Together these used 2.1 vCPU-hours and 4 s of an H100."]}}